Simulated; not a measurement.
{"formula": "Ba8PdO2", "space_group": "C2/m", "property": "surface energy and work function", "of": {"face": "(1 1 0)", "termination": "Ba, with Ba at 0.41 Å and O at 1.36 Å beneath it as cut"}, "method": {"name": "r²SCAN+rVV10 on a slab", "program": "dft", "known_error": "In our r²SCAN tests on four faces of Fe and Ni, work functions were 0.25 to 1.0 eV too low, and Fe's mean surface energy matched measurement; other magnets' are untested."}, "notes": ["The slab was started in the crystal's magnetic order, and no other was tried at the face.", "The surface stress is rough: in our test on one face of a metal, it went from 0.8 to 1.9 N/m with the mesh and the thickness.", "Layers, chains or molecules can stay where the learned potential left them, with forces under the limit, so the outer atoms' moves are unsure.", "The cut breaks no bond between nearest neighbours.", "The slab is bare and stoichiometric. A learned potential (PET-OMat) chose its cut and starting positions, from which r²SCAN+rVV10 relaxed it. A reconstruction may have been missed, and no other thickness was tried.", "The remaining notes are on the crystal's structure and ground state.", "r²SCAN+rVV10 can give a metal moments that are too large, or that the real one lacks, and can choose the wrong order."], "caution": "The crystal's structure or ground state is in some doubt; see the notes after the results.", "structure": {"cell": {"a": 14.477, "b": 10.159, "c": 7.391, "beta": 92.34}, "sites": [["Ba", "4i", 0.1668, 0, 0.3078], ["Ba", "4i", 0.3575, 0, 0.7336], ["Ba", "8j", 0.1102, 0.1979, 0.7675], ["Pd", "2a", 0, 0, 0], ["O", "4i", 0.1936, 0, 0.6512]], "relaxed_in": "r²SCAN+rVV10", "starting_structure": "a calculated one from the Alexandria database", "slab": {"atoms": 22, "thickness_A": 16.6, "surface_cell": {"a": 7.39, "b": 8.84, "gamma": 88.1}}}, "values": {"surface_energy_J_per_m2": 0.32, "work_function_eV": 2.48, "tensile_surface_stress_averaged_over_directions_N_per_m": -0.1, "outer_atoms_move_out_from_slab_middle_A": {"Ba": -0.11}}, "ground_state": {"method": "r²SCAN+rVV10", "program": "dft", "energy_above_hull_meV_per_atom": 21, "magnetic_order": "ferromagnetic", "kind_of_order_is_decided_in_this_method": false}, "notes_on_the_results": {"notes": ["The remaining notes are on the crystal's structure and ground state.", "The magnetic order is undecided, since no order with opposed spins was tried."]}, "run_times": {"this_property": ["The learned potential PET-OMat, first guess at the structure, which DFT may not use (11 atoms): 14 s on 4 vCPUs (AMD EPYC).", "The learned potential PET-OMat, screening and relaxations of candidate slabs, 3 runs (at most 96 atoms): from 46 s (1 face) to 4.4 min (13 faces) on 16 vCPUs (AMD EPYC), summing to 6.3 min.", "r²SCAN+rVV10 relaxation in a fixed cell, 3 runs (spin-polarised, cell with vacuum): from 4.4 min (22 atoms, 25 k-points, 7 steps) to 10 min (33 atoms, 15 k-points, 6 steps) on 16 vCPUs (Intel Xeon), summing to 25 min.", "r²SCAN+rVV10 single point, 6 runs (spin-polarised): from 74 s (11 atoms, 441 k-points) to 16 min (33 atoms, 32 k-points, cell with vacuum) on 16 vCPUs, summing to 43 min.", "Together these used 20 vCPU-hours.", "These runs were for 3 cuts of its faces together."]}}